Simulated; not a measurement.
{"formula": "GdIr3B2", "space_group": "P6/mmm", "property": "optical response and colour of a metal", "method": {"name": "r²SCAN", "program": "dft", "known_error": "In our tests on 21 metals, its reflectance near 633 nm missed the measured one by 4 percentage points in the median, but by 19 to 28 in copper, TiN and AuAl₂, and in an earlier test by 38 in VN."}, "notes": ["The spectrum is that of independent particles, without local fields or spin–orbit coupling. The free electrons' damping isn't calculated, but taken as 0.1 eV. The transitions between bands are smeared by 0.1 eV, and their lifetimes, which would smooth peaks and dips, are left out.", "A reflectance is a flat surface's at normal incidence, and the colour is that of its mirror reflection in daylight. They and ε are means over polarisations. The film is free-standing and has that mean ε, and the sunlight is AM1.5G. The sphere is far smaller than the wavelength, and a value for a range is a mean over photon energy.", "These are the figures of the magnetic order that is given, and can change much with that order. The plasma energy and colour can be far off if the moments are false. r²SCAN misplaces the f levels of Gd, so the transitions from or to them are unreliable.", "The lowest plasmon is taken as the first energy at which ε₁ rises through zero with an ε₂ under 2, or under 5 if that zero is sharp. The strongest peak of energy loss can lie far higher. Over 8 eV ε₁ often grazes zero, so the plasmon can be many eV wide, and another zero could have counted. Its energy hasn't been tested against measurement.", "The remaining notes are on the crystal's structure and ground state.", "r²SCAN can choose the wrong magnetic order in a metal."], "caution": "The crystal's structure or ground state is in some doubt; see the notes after the results.", "structure": {"cell": {"a": 5.612, "c": 2.945}, "sites": [["Gd", "1a", 0, 0, 0], ["Ir", "3g", 0.5, 0, 0.5], ["B", "2c", "1/3", "2/3", 0]], "relaxed_in": "r²SCAN", "starting_structure": "a calculated one from the Materials Project"}, "values": {"unscreened_plasma_energy_of_free_electrons_eV": 3.98, "least_unscreened_plasma_energy_over_polarisations_eV": 3.78, "polarisation_of_plasmon_and_onset": "along c", "lowest_plasmon_eV": 19.31, "interband_onset_eV": null, "reflectance_percent": {"450 nm": 45, "550 nm": 47, "633 nm": 50, "650 nm": 51}, "permittivity_at_633_nm": {"ε1": 8.3, "ε2": 20}, "interband_ε2": {"0.5 eV": 13, "0.75 eV": 13, "1 eV": 16, "1.25 eV": 21, "1.5 eV": 20, "2 eV": 19, "3 eV": 16, "5 eV": 11}, "colour_CIELAB": {"L*": 74, "a*": 1, "b*": 2, "C*": 3}, "sunlight_absorbed_by_an_opaque_piece_percent": 51, "daylight_through_a_10_nm_film_percent": 25, "width_of_hyperbolic_range_eV": 0.0, "absorption_of_a_small_sphere_in_water_um2_per_um3": {"400 to 700 nm": 11, "700 to 1350 nm": 4.4}, "mean_interband_ε2_from_800_to_2500_nm": 17}, "ground_state": {"method": "r²SCAN", "program": "dft", "energy_above_hull_meV_per_atom": 10, "magnetic_order": "ferromagnetic", "kind_of_order_is_decided_in_this_method": false}, "notes_on_the_results": {"notes": ["The free electrons' plasma energy is 3.98 eV (3.8 across c and 4.4 along c). The plasmon is given for light polarised along c, where the crystal conducts best. That polarisation's ε₁ first rises through zero at 0.78 eV, but with an ε₂ of 15 that is too damped to count as a plasmon. The lowest zero that is sharp, or has little loss, is the plasmon at 19.31 eV.", "Up to 8 eV, the mean ε₂ of the transitions between bands has a local peak of 21 at 1.3 eV. For light polarised along c, the ε₂ of the transitions between bands is already over 1 at 0.3 eV, the lowest energy that is looked at, so no onset is given. A clear window, in which it stays under 1 just above the plasmon, is looked for only where the plasmon lies under 5 eV.", "The absorption of a small sphere of it in water has no strong, clear peak between 0.5 and 5 eV, but rises to 42 μm² per μm³ by 5 eV. The sphere's plasmon needs ε₁ near −3.5 and a small ε₂.", "From 6.85 eV to 8 eV, the highest that is looked at, ε₁ is negative for one polarisation and positive for another, and that is the widest of several such stretches. But to count as hyperbolic it has to be larger in size than ε₂ in both, and no such range is 0.05 eV wide. Within that stretch it comes nearest at 7.99 eV, where ε is 0.75 + 5.9i across c and −2.1 + 8.0i along c.", "The remaining notes are on the crystal's structure and ground state.", "The magnetic order is undecided, since the lowest states are too close to rank with confidence."]}, "run_times": {"this_property": ["r²SCAN single point with independent-particle optics (6 atoms, 1,377 k-points, 53 empty bands, spin-polarised): 85 min on 4 vCPUs (AMD EPYC)."]}}